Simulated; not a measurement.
{"formula": "CsTmBeSe3", "space_group": "P2_1/m", "property": "band gap", "method": {"name": "HSE06, without phonons or spin–orbit coupling", "program": "our DFT code", "known_error": "In our tests on six semiconductors with 4f electrons in the core, HSE06's gap was narrower than the measured one, mostly an edge of absorption, by 0.35 eV on average and by up to 0.6."}, "notes": ["Real 4f levels can lie within the gap, and absorb light below it.", "The remaining notes are on the crystal's structure and ground state.", "Tm is calculated as trivalent, with its 4f electrons held in the core, so their moment and levels are left out. Its PAW file is pslibrary's, regenerated with an added f projector that was set by agreement with VASP.", "Tm's empty 4f level may really lie below the conduction band, and narrow the gap."], "structure": {"cell": {"a": 9.733, "b": 3.969, "c": 9.712, "beta": 113.07}, "sites": [["Cs", "2e", 0.2173, 0.25, 0.2471], ["Tm", "2e", 0.6698, 0.25, 0.1406], ["Be", "2e", 0.077, 0.25, 0.608], ["Se", "2e", 0.1223, 0.25, 0.8483], ["Se", "2e", 0.5191, 0.25, 0.8323], ["Se", "2e", 0.8313, 0.25, 0.4607]], "relaxed_in": "r²SCAN+rVV10", "starting_structure": "a calculated one from the Alexandria database"}, "values": {"band_gap_eV": 2.89, "gap_type": "direct", "valence_top_at": "Γ", "conduction_bottom_at": "Γ", "least_direct_gap_eV": 2.89}, "ground_state": {"method": "r²SCAN+rVV10", "program": "our DFT code", "energy_above_hull_meV_per_atom": 26, "band_gap_eV": 2.46, "magnetic_order_without_4f_moments": "none"}, "run_times": {"this_property": ["Our DFT code, HSE06 single point with band energies (12 atoms, 48 k-points, bands at 5 k-points): 3.6 min on 16 vCPUs (AMD EPYC)."]}}